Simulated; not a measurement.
{"formula": "NaTlIn2Br8", "space_group": "R32", "property": "refractive index and optical absorption", "method": {"name": "r²SCAN+rVV10 by independent particles, moved to HSE06's gap, without excitons, local fields, phonons or spin–orbit coupling", "program": "dft", "known_error": "In our tests on 54 crystals with direct gaps over 1.2 eV, it missed the refractive index measured below the gap by 3% on average, while Abbe numbers were about a quarter too high, and absorption near the edge was often only half the measured."}, "notes": ["If p, d or f levels of Tl form a band edge, spin–orbit coupling mixes them, which can brighten a weak or forbidden transition, though not one that parity forbids, and can shrink the spread between polarisations.", "The onsets rest on HSE06's gap, which is too narrow in such halides, and leave out excitons, which lower a real edge and so take back part of that error. In our tests on five, that gap lay from 1.5 eV under the measured edge of absorption to 0.3 above it.", "In our tests on five halides of Tl or Pb, HSE06's gap with the coupling was 0.4 to 1.0 eV narrower than the measured one.", "Coordinates of k are in the reciprocal axes of the conventional cell.", "The remaining notes are on the crystal's structure and ground state.", "Without spin–orbit coupling, the gap in r²SCAN+rVV10 of a halide of Tl or Pb is typically about 10% too narrow.", "With spin–orbit coupling a gap in r²SCAN+rVV10 is usually too narrow, so it needn't be nearer the real one than the gap without."], "caution": "Some of these results are doubtful; see the notes after them.", "structure": {"cell": {"a": 6.791, "c": 30.39}, "sites": [["Na", "3a", 0, 0, 0], ["Tl", "3b", 0, 0, 0.5], ["In", "6c", 0, 0, 0.2451], ["Br", "6c", 0, 0, 0.1625], ["Br", "18f", 0.0101, 0.3132, 0.6031]], "relaxed_in": "r²SCAN+rVV10", "starting_structure": "a calculated one from the Alexandria database"}, "values": {"refractive_index_at_long_wavelengths": 1.89, "electronic_permittivity": 3.57, "refractive_index_at_589_nm": 1.95, "refractive_index_at_589_nm_by_polarisation": {"across c": 1.95, "along c": 1.93}, "birefringence_at_long_wavelengths": 0.022, "birefringence_at_589_nm": 0.027, "abbe_number": 22, "onset_of_direct_absorption_at_1_per_μm_eV": 4.25, "onset_above_band_gap_eV": 0.16, "onset_of_direct_absorption_at_10_per_μm_eV": 4.53, "direct_absorption_at_589_nm_per_μm": 0, "efficiency_of_an_ideal_solar_cell_0.5_μm_thick_by_direct_absorption_percent": 0.0}, "ground_state": {"method": "r²SCAN+rVV10", "program": "dft", "energy_above_hull_meV_per_atom": 62, "magnetic_order": "none"}, "notes_on_the_results": {"notes": ["Every transition is moved up by 0.72 eV, which makes the least direct gap 4.13 eV, as in HSE06. The band gap in HSE06 is 4.09 eV, and without phonons nothing is absorbed between the two.", "The transition across r²SCAN+rVV10's least direct gap, at a point near k = (0, 0, 0.3), is weak: its Kane energy 2|p|²/m is 0.30 eV, as a mean over polarisations (0.45 across c and 0.00 along c). The first transition at that point whose mean Kane energy is 1 eV or more lies 0.14 eV higher.", "Some polarisation reaches 1 per μm at 4.23 eV, and at 4.50 eV all of them do, a spread of 0.26 eV. By axis, it is first reached at 4.23 eV across c and 4.50 eV along c.", "Up to 11 eV, the mean ε₂, smoothed by 0.1 eV, has 6 peaks, of which the lowest in energy and the most prominent are 3.0 at 5.0 eV, 4.2 at 5.8 eV, 4.2 at 8.3 eV and 4.1 at 9.6 eV.", "Spin–orbit coupling, which is left out, narrows the least direct gap by 0.15 eV, and may move the onsets by as much."]}, "run_times": {"this_property": ["HSE06 single point with band energies (12 atoms, 16 k-points, bands at 5 k-points): 60 s on 16 vCPUs (Intel Xeon).", "r²SCAN+rVV10 single point with independent-particle optics (12 atoms, 49 k-points, 122 bands, k·p interpolation between the k-points): 72 s on 4 vCPUs (Intel Xeon).", "r²SCAN+rVV10 single point with independent-particle optics (12 atoms, 49 k-points, 1 k-point for the optics, 29 empty bands): 57 s on 4 vCPUs (Intel Xeon).", "Together these used 25 vCPU-minutes."]}}